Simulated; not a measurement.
{"material": "amorphous LaAlO₃", "defect": "Fe in place of Al", "method": "These results are calculated by density functional theory, in the hybrid HSE06 unless a key names another functional. The film is modelled by 6 periodic cells, with no surface, which were chosen from 8 for a low energy and a wide gap. First the learned potential PET-MAD-S 1.6 quenched them from the melt at about 60 K/ps, with springs to keep hot anions from pairing. r²SCAN then aged each by keeping whichever of over 100 local disturbances lowered it, and r²SCAN+rVV10 relaxed it to zero stress. Plain r²SCAN then relaxed its atoms once more. Each site is a random Al atom of a cell. The film only relaxes about the defect, and isn't melted or annealed with it, so an impurity that was there during growth may be bonded otherwise. Our plane-wave PAW DFT code relaxed each charge at fixed volume and spin, first in r²SCAN (500 eV) from distorted starts and from the neighbouring charges' structures, and then in HSE06 (450 eV) from the best of those, at the k-point (¼, ¼, ¼), with Γ too for the band edges. Spin–orbit coupling and zero-point motion are left out. Charged cells have Kumagai and Oba's correction, and vertical levels that of Gake et al., both in our own code, with the film's dielectric constants from perturbation theory in r²SCAN, at Γ in one to three of its cells.", "known_error": "In our tests, mostly on vacancies, H and main-group guests in oxides and nitrides, a site's thermodynamic level in HSE06 moved by 0.05 eV in VASP at the same structures (root mean square), by 0.2 in a cell four times as large, and by 0.2 with 60% more starts, which moved a mean of six sites by 0.1. Most hardly moved, and a few by 1 eV or more. Those starts moved HSE06's vertical levels by 0.4 eV, and formation energies in both HSE06 and r²SCAN by 0.2, apart from two sites in Si₃N₄. Where we compared them, HSE06's gaps of such cells lay from about 1.5 eV under measured ones (SiO₂ and AlN) to about 1 over (Nb₂O₅), so whether a level near an edge is in a real film's gap isn't settled.", "check_against_measurements": "In HSE06, eleven vertical levels in amorphous oxides were 0.9 eV from measured absorption, photoemission and detrapping energies (root mean square), which misses our bar of 0.6, though an absorption also has the attraction that these leave out. The error in a change was 1.2 eV, against 2.1 for predicting none. HSE06's thermodynamic levels in two silicate glasses failed against redox potentials in melts: under 80% of pairs were in order, and changes were worse than predicting none. A melt compensates each charge and these cells don't, and the errors follow the defect's charge, by about 1 eV for each unit.", "definitions": "A level is the Fermi level at which two relaxed charges are equal in energy, whatever barrier lies between them. A vertical level keeps the atoms of its first charge, and has no attraction between electron and hole. Each method's edges are its own highest filled and lowest empty levels of the same cell with nothing added. They can be tail states, and they and the film's own traps can lie on the miscoordinated atoms that a fast quench leaves. U is the level at which a charge gains an electron less that at which it loses one. It is given only at sites where every carrier is on or beside the defect, and the spin on the Fe changes in both steps with no bond between anions made or broken, so its mean needn't be the difference of the mean levels. A carrier counts as spread if under about half of it lies in a sphere of 15 atoms' volume. So small a cell can't hold a shallow, hydrogen-like state. A state with no unpaired electron is spin-restricted. Each method has its own state of each charge, which is the lowest that it found, except that one with a spread carrier has to be 0.7 eV lower to count, and one with a carrier trapped elsewhere 0.5 eV. Charges that weren't tried can be lower, as the film itself can trap further carriers. A bond is any contact within 0.45 Å of the covalent radii's sum that no third atom bridges at over 80°. Formation energies have the Fermi level at the method's own valence edge, and exchange atoms with bcc Fe and fcc Al. They leave out what the glass itself gained, where undoing the defect shows a gain. If the Fe held all the change, its formal valence would be the charge plus 3. An atom's spin or share is that in its Voronoi cell.", "charges_tried": ["+1", "0", "−1", "−2"], "site": "2 of 6", "place_angstrom": [2.26, 4.85, 5.57], "bonds_of_the_Al_that_was_there_in_r2scan": "O at 1.73, O at 1.75, O at 1.76, O at 1.79 Å", "the_host_cells_atoms_by_number_of_bonds_in_r2scan": {"Al": {"4": 21}, "La": {"6": 4, "7": 9, "8": 5, "9": 3}, "O": {"3": 17, "4": 43, "5": 3}}, "structure_before_relaxing_made_from_the_r2scan_host": {"lattice_angstrom": [[11.411, -0.065, 0.473], [-0.072, 11.292, -0.058], [0.481, -0.054, 11.593]], "positions_angstrom": {"Al1": [11.92, 5.52, 1.99], "Al2": [7.65, 8.76, 8.84], "Al3": [3.62, 9.73, 10.02], "Al4": [9.8, 1.09, 1.59], "Al5": [4.79, 3.87, 7.69], "Al6": [2.15, 7.43, 3.64], "Al7": [1.24, 0.4, 2.74], "Al8": [10.94, 6.61, 10.83], "Al9": [7.54, 11.59, 9.66], "Al10": [1.24, 2.41, 1.08], "Al11": [5.51, 10.56, 7.52], "Al12": [8.91, 5.59, 6.35], "Al13": [5.72, 2.47, 2.83], "Al14": [5.04, 7.95, 3.65], "Al15": [11.21, 4.38, 7.81], "Al16": [11.03, 9.11, 3.89], "Al17": [5.98, 10.92, 4.45], "Al18": [9.51, 6.64, 3.52], "Al19": [9.07, 0.08, 4.43], "Al20": [2.03, 7.95, 8.75], "La21": [8.03, 2.12, 7.08], "La22": [11.22, 7.58, 7.05], "La23": [10.89, 3.4, 4.6], "La24": [10.33, 2.48, 10.2], "La25": [11.61, 0.79, 6.89], "La26": [2.59, 9.81, 5.88], "La27": [4.68, 11.22, 0.88], "La28": [6.4, 4.93, 4.74], "La29": [2.49, 4.85, 9.91], "La30": [4.94, 7.1, 7.62], "La31": [2.52, 1.21, 9.29], "La32": [8.25, 9.52, 1.08], "La33": [7.91, 5.55, 9.33], "La34": [8.18, 4.66, 1.39], "La35": [7.71, 8.44, 5.52], "La36": [4.89, 7.22, 0.02], "La37": [5.85, 3.12, 10.69], "La38": [0.9, 8.65, 0.45], "La39": [3.65, 1.87, 5.25], "La40": [10.57, 10.08, 9.61], "La41": [3.56, 4.71, 2.23], "O42": [9.11, 0.75, 8.87], "O43": [8.82, 0.12, 2.7], "O44": [9.65, 6.81, 5.29], "O45": [10.56, 2.89, 7.22], "O46": [4.68, 3.48, 3.88], "O47": [9.83, 9.89, 4.88], "O48": [9.22, 5.48, -0.69], "O49": [0.68, 5.33, 6.11], "O50": [7.92, 3.22, 9.22], "O51": [4.08, 0.08, 10.56], "O52": [10.43, 5.29, 2.9], "O53": [11.34, 1.49, 2.53], "O54": [7.36, 6.26, 6.75], "O55": [5.52, 7.23, 5.2], "O56": [8.68, 4.12, 5.49], "O57": [3.75, 9.01, 11.64], "O58": [9.81, 11.26, 0.18], "O59": [1.78, 3.25, 4.93], "O60": [10.53, 8.25, 11.41], "O61": [6.6, 7.56, 9.55], "O62": [9.93, 1.41, 5.13], "O63": [9.84, 5.5, 7.81], "O64": [6.07, 9.25, 0.84], "O65": [1.69, 0.32, 4.42], "O66": [11.75, 6.11, 0.35], "O67": [5.41, 0.83, 3.42], "O68": [0.8, 8.3, 4.4], "O69": [10.1, 8.11, 2.78], "O70": [1.58, 6.9, 2.04], "O71": [3.97, 3.02, 9.0], "O72": [4.21, 9.69, 8.34], "O73": [3.37, 7.13, 9.54], "O74": [4.88, 10.88, 5.86], "O75": [2.4, 1.2, 1.7], "O76": [0.5, 7.11, 8.93], "O77": [2.4, 7.83, 7.04], "O78": [4.92, 2.62, 1.3], "O79": [9.18, 8.35, 8.1], "O80": [8.06, 9.93, 10.06], "O81": [2.54, 0.83, 6.97], "O82": [7.84, 6.34, 3.25], "O83": [6.92, 0.94, 11.19], "O84": [3.41, 8.65, 3.8], "O85": [6.45, 0.52, 8.38], "O86": [5.79, 3.03, 6.52], "O87": [11.96, 4.01, 9.31], "O88": [1.6, 2.62, 10.98], "O89": [6.64, 9.19, 7.42], "O90": [9.86, 2.6, 12.53], "O91": [7.56, -0.02, 5.32], "O92": [5.54, 5.1, 8.67], "O93": [6.94, 5.09, 11.51], "O94": [2.67, 5.9, 4.26], "O95": [6.22, 9.33, 3.75], "O96": [4.9, 6.7, 2.41], "O97": [0.39, 9.89, 7.0], "O98": [1.85, 9.47, 9.71], "O99": [3.58, 5.05, -0.03], "O100": [11.72, 0.84, 9.28], "O101": [1.25, 4.02, 1.84], "O102": [11.96, 10.05, 2.72], "O103": [3.56, 4.73, 6.75], "O104": [7.18, 3.36, 3.02], "Fe105": [2.26, 4.85, 5.57]}}, "gap_in_hse06_ev": 5.29, "gap_in_r2scan_ev": 4.23, "levels": [{"charges": "+1/0", "above_valence_edge_in_hse06_ev": 0.68, "below_conduction_edge_in_hse06_ev": 4.61, "above_valence_edge_in_r2scan_ev": 0.56}, {"charges": "0/−1", "above_valence_edge_in_hse06_ev": 3.24, "below_conduction_edge_in_hse06_ev": 2.06, "above_valence_edge_in_r2scan_ev": 2.58}, {"charges": "−1/−2", "above_valence_edge_in_hse06_ev": 4.53, "below_conduction_edge_in_hse06_ev": 0.76, "above_valence_edge_in_r2scan_ev": 3.61}], "vertical_levels": [{"from_charge": "+1", "to_charge": "0", "above_valence_edge_in_hse06_ev": 2.18, "below_conduction_edge_in_hse06_ev": 3.12}, {"from_charge": "0", "to_charge": "−1", "above_valence_edge_in_hse06_ev": 4.71, "below_conduction_edge_in_hse06_ev": 0.59}, {"from_charge": "−1", "to_charge": "0", "above_valence_edge_in_hse06_ev": 1.78, "below_conduction_edge_in_hse06_ev": 3.52}, {"from_charge": "−2", "to_charge": "−1", "above_valence_edge_in_hse06_ev": 3.35, "below_conduction_edge_in_hse06_ev": 1.94}], "u_by_charge_in_hse06_ev": {"0": 2.55, "−1": 1.3}, "states_in_hse06": [{"charge": "+1", "unpaired_electrons": 4, "carriers": "on or beside the defect", "lowest_of_the_charges_tried_at_fermi_levels": "below 0.68 eV", "formation_energy_in_r2scan_ev": 3.82, "correction_included_in_hse06_ev": 0.19, "bonds_of_the_added_Fe": "O at 1.75, O at 1.77, O at 1.77, O at 1.79 Å", "atoms_with_most_spin": [{"atom": "Fe105", "spin": 3.43}, {"atom": "O94", "spin": 0.19, "from_the_added_atom_angstrom": 1.8, "bonds": "Al at 1.76, Fe at 1.77, La at 2.62 Å"}, {"atom": "O103", "spin": 0.15, "from_the_added_atom_angstrom": 1.8, "bonds": "Fe at 1.79, Al at 1.79, La at 2.98, La at 3.10 Å"}], "other_minima": [{"uncorrected_energy_over_this_in_hse06_ev": -0.45, "unpaired_electrons": 6, "carriers": "some trapped elsewhere in the film"}], "unpaired_electrons_tried_in_either_method": [0, 2, 4, 6], "starts": {"HSE06": 2, "r²SCAN": 13}, "largest_force_ev_per_angstrom": 0.017, "relaxed_positions_of_atoms_that_moved_over_0.15_angstrom": {"La23": [10.74, 3.36, 4.57], "La39": [3.81, 1.84, 5.36], "O49": [0.52, 5.25, 5.87], "O59": [1.73, 3.14, 5.23], "O87": [12.07, 3.97, 9.16]}}, {"charge": "0", "unpaired_electrons": 5, "carriers": "on or beside the defect", "lowest_of_the_charges_tried_at_fermi_levels": "above 0.68 eV and below 3.24 eV", "formation_energy_in_r2scan_ev": 4.39, "bonds_of_the_added_Fe": "O at 1.83, O at 1.86, O at 1.87, O at 1.90 Å", "atoms_with_most_spin": [{"atom": "Fe105", "spin": 4.18}, {"atom": "O59", "spin": 0.2, "from_the_added_atom_angstrom": 1.9, "bonds": "Fe at 1.90, La at 2.35, La at 2.45, La at 2.97 Å"}, {"atom": "O94", "spin": 0.2, "from_the_added_atom_angstrom": 1.8, "bonds": "Al at 1.74, Fe at 1.83, La at 2.48 Å"}, {"atom": "O49", "spin": 0.17, "from_the_added_atom_angstrom": 1.9, "bonds": "Al at 1.76, Fe at 1.86, La at 2.55, La at 2.76 Å"}], "unpaired_electrons_tried_in_either_method": [1, 3, 5], "starts": {"HSE06": 2, "r²SCAN": 15}, "largest_force_ev_per_angstrom": 0.029, "relaxed_positions_of_atoms_that_moved_over_0.15_angstrom": {"O49": [0.49, 5.29, 5.99], "O59": [1.72, 3.11, 5.05], "O103": [3.62, 4.85, 6.92]}}, {"charge": "−1", "unpaired_electrons": 4, "carriers": "on or beside the defect", "lowest_of_the_charges_tried_at_fermi_levels": "above 3.24 eV and below 4.53 eV", "formation_energy_in_r2scan_ev": 6.97, "correction_included_in_hse06_ev": 0.01, "bonds_of_the_added_Fe": "O at 1.89, O at 1.91, O at 2.03, O at 2.15 Å", "atoms_with_most_spin": [{"atom": "Fe105", "spin": 3.67}, {"atom": "O94", "spin": 0.12, "from_the_added_atom_angstrom": 1.9, "bonds": "Al at 1.73, Fe at 1.89, La at 2.41 Å"}], "unpaired_electrons_tried_in_either_method": [0, 2, 4], "starts": {"HSE06": 2, "r²SCAN": 14}, "largest_force_ev_per_angstrom": 0.031, "relaxed_positions_of_atoms_that_moved_over_0.15_angstrom": {"O45": [10.37, 2.83, 7.45], "O49": [0.3, 5.2, 5.8], "O59": [1.52, 2.92, 5.18], "O87": [12.06, 4.04, 9.16], "O92": [5.64, 5.07, 8.81], "O103": [3.62, 4.94, 7.1]}}, {"charge": "−2", "unpaired_electrons": 3, "carriers": "on or beside the defect", "lowest_of_the_charges_tried_at_fermi_levels": "above 4.53 eV", "formation_energy_in_r2scan_ev": 10.58, "correction_included_in_hse06_ev": 0.23, "bonds_of_the_added_Fe": "O at 1.88, O at 1.91, O at 2.02, La at 3.33 Å", "atoms_with_most_spin": [{"atom": "Fe105", "spin": 3.12}, {"atom": "La39", "spin": -0.13, "from_the_added_atom_angstrom": 3.3, "bonds": "O at 2.29, O at 2.32, O at 2.36, O at 2.73, O at 2.73, O at 2.83, O at 2.90, Fe at 3.33 Å"}], "other_minima": [{"uncorrected_energy_over_this_in_hse06_ev": 0.52, "unpaired_electrons": 5, "carriers": "some trapped elsewhere in the film"}, {"uncorrected_energy_over_this_in_hse06_ev": 0.58, "unpaired_electrons": 3, "carriers": "some trapped elsewhere in the film"}], "unpaired_electrons_tried_in_either_method": [1, 3, 5], "starts": {"HSE06": 3, "r²SCAN": 22}, "largest_force_ev_per_angstrom": 0.026, "relaxed_positions_of_atoms_that_moved_over_0.15_angstrom": {"Al4": [9.55, 1.27, 1.49], "Al7": [1.62, 0.55, 3.06], "Al8": [10.97, 6.8, 10.88], "Al10": [1.05, 2.48, 1.01], "Al15": [11.21, 4.17, 7.66], "Al16": [11.1, 9.23, 3.97], "La23": [10.78, 3.28, 4.36], "La25": [11.45, 0.72, 6.84], "La31": [2.49, 1.3, 9.17], "La32": [8.15, 9.65, 1.02], "La34": [8.14, 4.81, 1.39], "La38": [0.89, 8.88, 0.58], "O45": [10.35, 2.68, 7.53], "O48": [9.2, 5.74, -0.62], "O49": [0.51, 4.6, 5.63], "O51": [3.94, 0.18, 10.56], "O53": [10.99, 1.88, 2.3], "O58": [9.61, 11.4, 0.1], "O59": [1.06, 1.7, 4.31], "O60": [10.61, 8.43, 11.48], "O62": [9.63, 1.46, 5.23], "O63": [9.98, 5.46, 7.72], "O65": [2.96, -0.05, 4.02], "O67": [5.62, 0.85, 3.37], "O69": [10.23, 8.23, 2.81], "O70": [1.54, 7.08, 2.01], "O75": [2.25, 1.37, 1.64], "O79": [9.27, 8.28, 8.25], "O81": [2.41, 0.74, 6.85], "O82": [7.89, 6.55, 3.3], "O84": [3.43, 8.44, 3.92], "O87": [12.04, 4.0, 9.16], "O90": [9.43, 2.69, 12.32], "O91": [7.52, -0.23, 5.3], "O92": [5.73, 5.03, 8.75], "O94": [2.51, 5.73, 4.06], "O101": [1.25, 4.14, 1.68], "O102": [12.05, 10.31, 2.95], "O103": [4.07, 5.07, 6.68], "Fe105": [2.39, 4.84, 5.87]}}]}